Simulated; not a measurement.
{"title": "Sc (adatom) + Al (top layer) → Sc (top layer) + Al (adatom), on AlN(11-20), with its path", "sort": "an adatom's exchange into the top layer", "process": "epitaxy on AlN from the vapour, or its doping, pretreatment or contamination", "equation": "Sc (adatom) + Al (top layer) → Sc (top layer) + Al (adatom)", "surface": "AlN(11-20): the unreconstructed a-plane. It is clean. Before the step it holds one adatom, in the lowest place that was found outside the top layer. The displaced atom ends wherever the lowest path that was found leaves it, which needn't be its own lowest place.", "series": [{"series": "an adatom's exchange into the top layer, as the dopant changes (its sublattice: cation sites; crystal: AlN; face: (11-20); cover: none)", "what_changes": "the dopant", "here": "Sc"}, {"series": "an adatom's exchange into the top layer, as the crystal changes (dopant: Sc; its sublattice: cation sites; face: (11-20); cover: none)", "what_changes": "the crystal", "here": "AlN"}, {"series": "an adatom's exchange into the top layer, as the face changes (dopant: Sc; its sublattice: cation sites; crystal: AlN; cover: none)", "what_changes": "the face", "here": "(11-20)"}], "method": {"slab": "The slab has 5 atomic layers, and was built at the bulk's r²SCAN+rVV10 lattice constants. Its lowest layer is held, as is the underside's ending of H. The top's reconstruction and cover were chosen, and weren't tested against others. For this record DFT relaxed all but the 32 held atoms of the slab's 97 (Al₄₀ScN₄₀H₁₆), in a periodic cell of 10.75 by 9.95 Å at 90° (1.07 nm²) that is 22.5 Å high.", "dft": "Plane-wave PAW DFT in our DFT code, with a cutoff of 510 eV (around which the plane waves fade out), a 2×2 mesh of k-points shifted from Γ by 0.5 and 0.5 of a step, Gaussian smearing of 0.02 eV and a dipole correction. Structures were converged on r²SCAN+rVV10's own forces, to 0.03 eV/Å unless a doubt says otherwise, by our optimiser, in which a learned potential only chooses the next point. Each energy is then a single point with a search for lower electronic states, magnetic ones included. The values in HSE06-D3(BJ), rev-vdW-DF2 and RPBE are such single points on r²SCAN+rVV10's structures, and not those methods' own minima or saddles. RPBE has no dispersion term, so can put a state that dispersion binds, as it does a large adsorbed molecule, far too high.", "search": "Paths were searched with the potential PET-MAD (PET-MAD-S 1.6, learned from r²SCAN without spin), with D3(BJ) added. It relaxed 48 chains of images to 8 given ends, and found 46 paths, repeats included. 2 of the lowest paths were then tried in DFT. A path, or another reaction altogether, may exist.", "zero_point_terms": "They are harmonic, from the vibrations of 7 atoms at and around the reacting bonds, with all the others held. Each is for r²SCAN+rVV10's own states, and needn't suit a method whose value is between others.", "warnings": "The optimiser's points go through the program's interface for dynamics, which can warn of a trajectory's energy whenever the search jumps to an unrelated structure. A real change of electronic state at a given structure shows against its single point, and is then listed as a doubt."}, "known_errors": ["This sort of step hasn't been checked against measurements. Where 17 of our saddles' energies from the gas were set against experiments, mostly for small molecules on silicon and metals, r²SCAN+rVV10 was off by 0.38 eV on average (70% of their mean size), and too low in 16. On the same structures the error was 0.30 eV (55%) in rev-vdW-DF2, 0.28 eV (51%) in RPBE.", "In 94 random steps of this kind, a second search with two to four times the tries found a path more than 0.1 eV lower, or one with no barrier, in 6, where barriers averaged 1.0 eV. Six slower ones hadn't ended, and neither search can find a mechanism that wasn't among its routes.", "On our structures, mostly of non-metals, VASP's single points repeated 133 of r²SCAN+rVV10's barriers to 0.008 eV on average (1% of their mean size), and 159 reaction energies to 0.012 eV (1%). A finer k-mesh moved such values by under 0.01 eV on average (under 1%), and by 0.17 eV at most.", "Energies are electronic ones, extrapolated to no smearing, with no zero-point, thermal or entropy terms and no spin–orbit coupling. They hold for this slab and coverage, and the slab's size wasn't varied for this case."], "reacting_bonds": {"where_the_product's_search_began": "the Sc adatom takes a top Al atom's place, and pushes it out onto the surface"}, "outcome": "No path for this step was found, so the barrier is unknown. One search ended thus: “The search hadn't ended after 540 DFT calculations.” The product is the lowest that a separate search with the potential found, relaxed by DFT.", "values": [{"quantity": "barrier", "definition": "No path was found.", "eV": null}, {"quantity": "reaction energy", "definition": "The energy of the surface after the step less that of the surface before the step. It's negative where the step releases energy.", "eV": {"r²SCAN+rVV10": -1.24, "HSE06-D3(BJ)": -1.25, "rev-vdW-DF2": -1.36, "RPBE": -1.38}, "agreement": "The slab's 3 methods with dispersion agree on the sign, and span 0.12 eV, or 10% of r²SCAN+rVV10's value. RPBE, without dispersion, has the same sign as r²SCAN+rVV10.", "zero_point_term_to_add_eV": {"r²SCAN+rVV10": -0.02}}], "states": {"about": "All of these are r²SCAN+rVV10's, unless a key names another method. An atom's number is its place in the cell, and a bonded neighbour is any atom within about 1.3 times the sum of the covalent radii, which at a saddle can be a mere contact. Energies count from the surface before the step, with any arriving gas far away. Atoms' moments are Hirshfeld's. A slab's gap and edges are those of the whole thin slab at its k-points, surface states and underside included, so they aren't the material's own. Those points omit Γ, so they can overstate even the slab's gap, and serve only to compare states. The dipole is the whole cell's, and is positive where its positive end is on top.", "in_order": [{"state": "the surface before the step", "is": "a minimum", "energy_eV": 0.0, "bonded_neighbours_Å": {"Al14": "N16 1.80, N11 1.82, N28 1.95, Sc97 2.78", "Sc97": "N8 2.28, N12 2.44, Al14 2.78"}, "bader_charges_e": {"Al14": 2.04, "Sc97": 0.88}, "moments_muB": {"cell": 1.0, "Sc97": 0.78, "Al14": 0.31, "Al10": -0.24}, "gap_eV": {"r²SCAN+rVV10": 1.09, "HSE06-D3(BJ)": 1.6}, "band_edges_from_the_vacuum_eV": {"r²SCAN+rVV10": {"highest_filled": -3.27, "lowest_empty": -2.18}, "HSE06-D3(BJ)": {"highest_filled": -3.55, "lowest_empty": -1.95}}, "dipole_e_Å": 0.8}, {"state": "the surface after the step", "is": "a minimum", "energy_eV": -1.24, "bonded_neighbours_Å": {"Al14": "N11 1.90, Al9 2.63, Al13 2.70, Al29 3.06", "Sc97": "N16 1.98, N28 2.05, N11 2.10"}, "bader_charges_e": {"Al14": 0.51, "Sc97": 1.9}, "moments_muB": {"cell": 1.0, "Al14": 0.28, "Al9": 0.25, "Al13": 0.13}, "gap_eV": {"r²SCAN+rVV10": 1.33, "HSE06-D3(BJ)": 1.69}, "band_edges_from_the_vacuum_eV": {"r²SCAN+rVV10": {"highest_filled": -4.09, "lowest_empty": -2.75}, "HSE06-D3(BJ)": {"highest_filled": -4.23, "lowest_empty": -2.54}}, "dipole_e_Å": 0.95, "other_bonds_since_the_reactants": "N11–Sc97, Al13–Al14, N16–Sc97 and N28–Sc97 formed, and N8–Sc97, N12–Sc97, Al14–N16, Al14–N28 and Al14–Sc97 parted"}]}, "structures": {"about": "Positions in Å of the reacting groups and the atoms that hold them, with the vacuum along +z. The slab is periodic in its plane, so two bonded atoms may be printed a cell apart. The minima and saddles are r²SCAN+rVV10's.", "the surface before the step": "N8 9.77 4.43 13.58; Al9 11.48 5.13 13.34; N11 11.68 6.88 13.49; N12 6.38 6.78 13.57; Al13 4.71 7.51 13.35; Al14 10.01 7.62 13.48; N16 9.88 9.41 13.48; N28 8.98 6.87 12.00; Al29 12.58 7.48 12.02; Sc97 8.31 5.78 14.68", "the surface after the step": "N8 9.85 4.45 13.50; Al9 11.60 4.93 13.44; N11 11.79 6.80 13.60; N12 6.31 6.87 13.51; Al13 15.34 7.55 13.52; Al14 13.22 6.48 14.81; N16 9.87 9.28 13.51; N28 8.94 6.87 11.92; Al29 12.56 7.48 11.99; Sc97 9.76 7.32 13.74"}, "run_times": ["relaxations with the learned potential PET-MAD and D3(BJ), 5 runs (97 atoms): 79 to 99 s each on 8 vCPUs (AMD EPYC, Intel Xeon).", "r²SCAN+rVV10 relaxation in our DFT code, with the learned potential PET-MAD choosing the steps, 6 runs (97 atoms): 189 to 1,777 s each on 16 vCPUs (AMD EPYC, AMD EPYC 9755, Intel Xeon).", "r²SCAN+rVV10 single point in our DFT code, with a search for lower electronic states, 6 runs (97 atoms): 103 to 265 s each on 16 vCPUs (AMD EPYC, Intel Xeon).", "search for the step's paths with the learned potential PET-MAD and D3(BJ), 2 runs (97 atoms): 3,386 to 6,308 s each on 16 vCPUs (AMD EPYC).", "r²SCAN+rVV10 search for saddles and their ends in our DFT code, with the learned potential PET-MAD choosing the steps, 2 runs (97 atoms): 12,570 to 27,069 s each on 16 vCPUs (AMD EPYC, Intel Xeon).", "search for the lowest product with the learned potential PET-MAD and D3(BJ) (97 atoms): 103 s on 16 vCPUs (AMD EPYC).", "rev-vdW-DF2 single point in our DFT code, with a search for lower electronic states, 2 runs (97 atoms): 125 to 189 s each on 16 vCPUs (AMD EPYC, Intel Xeon).", "RPBE single point in our DFT code, with a search for lower electronic states, 2 runs (97 atoms): 45 to 237 s each on 16 vCPUs (Intel Xeon).", "HSE06-D3(BJ) single point in our DFT code, with a search for lower electronic states, 2 runs (97 atoms): 309 to 1,480 s each on 16 vCPUs (AMD EPYC, Intel Xeon).", "r²SCAN+rVV10 force constants by finite differences in our DFT code, 2 runs (97 atoms): 990 to 1,768 s each on 16 vCPUs (Intel Xeon)."]}